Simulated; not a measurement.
{"formula": "ZnHfN2", "space_group": "P3m1", "property": "surface energy and band edges", "of": {"face": "(1 0 -1 2)", "terminations": ["Zn, with N at 0.11 Å beneath it as cut", "HfN, with N at 0.37 Å beneath it as cut"]}, "method": {"name": "r²SCAN on a slab", "program": "dft"}, "notes": ["The Hf–Hf and Zn–Hf pairs were taken for bonds by their distances alone. Here those atoms are at most weakly bonded to each other, so those pairs are better read as contacts.", "The slab's two sides differ, so its energy and stress are their means, and any pair of numbers is in the order of the terminations.", "The slab is bare and stoichiometric. A learned potential (PET-OMat) chose its cut.", "The values leave out spin–orbit coupling.", "The remaining notes are on the crystal's structure and ground state.", "The gap in r²SCAN is typically 20 to 30% too narrow, by our tests."], "caution": "Some of these results are doubtful; see the notes after them.", "values": {"mean_surface_energy_J_per_m2": null, "ionisation_energy_eV": null, "electron_affinity_eV": null}, "structure": {"cell": {"a": 3.246, "c": 5.281}, "sites": [["Zn", "1a", 0, 0, 0], ["Hf", "1b", "1/3", "2/3", 0.4493], ["N", "1a", 0, 0, 0.6345], ["N", "1c", "2/3", "1/3", 0.1946]], "relaxed_in": "r²SCAN", "starting_structure": "a calculated one from the Materials Project", "slab": {"atoms": 40, "thickness_A": 19.2, "surface_cell": {"a": 3.25, "b": 7.71, "gamma": 90.0}}}, "ground_state": {"method": "r²SCAN", "program": "dft", "energy_above_hull_meV_per_atom": 0, "magnetic_order": "none"}, "notes_on_the_results": {"notes": ["As cut, the slab has an electric field inside, from a polar cut or from charge that passes between its sides, and it wasn't relaxed. Another termination of this face needn't have one. Such a field tilts a slab's levels, and makes its energy depend on its thickness. So its figures are unreliable, and none is given as a value.", "The cut breaks 8.0 Hf–Hf (3.25 Å), 8.0 Hf–N (2.11 to 2.31 Å), 8.0 Zn–Hf (3.02 Å) and 8.0 Zn–N (1.93 to 2.14 Å) bonds per nm², for the two new faces together.", "The remaining notes are on the crystal's structure and ground state.", "Learned potentials relaxed some other structures of this formula and put them higher, and DFT didn't calculate them, so one may still be lower."], "on_the_method": {"known_error": "None applies, since it gives no value."}}, "run_times": {"this_property": ["The learned potential PET-OMat, first guess at the structure, which DFT may not use (4 atoms): 12 s on 4 vCPUs (Intel Xeon).", "The learned potential PET-OMat, screening and relaxations of candidate slabs, 5 runs (at most 128 atoms): from 30 s (1 face) to 3.1 min (12 faces) on 16 vCPUs, summing to 6.1 min.", "r²SCAN single point, 11 runs: from 21 s (8 atoms, 2,210 k-points) to 2.9 min (48 atoms, 85 k-points, cell with vacuum) on 16 vCPUs (AMD EPYC), summing to 13 min.", "r²SCAN single point, 10 runs: from 6 s (4 atoms, 240 k-points) to 1.7 min (4 atoms, 4,131 k-points) on 4 vCPUs, summing to 6.3 min.", "r²SCAN relaxation in a fixed cell, 5 runs (cell with vacuum): from 15 s (24 atoms, 15 k-points, 6 steps) to 88 s (32 atoms, 84 k-points, 6 steps) on 16 vCPUs, summing to 3.6 min.", "HSE06 single point with band energies, 2 runs (4 atoms, 240 k-points, bands at 1 k-point): 9 to 12 s each on 16 vCPUs.", "r²SCAN single point with band energies, 2 runs (4 atoms, bands at 1 k-point): 5 s (196 k-points) and 7 s (240 k-points) on 4 vCPUs (AMD EPYC).", "r²SCAN single point with band energies (44 atoms, 16 k-points, bands at 38 k-points, cell with vacuum): 60 s on 16 vCPUs (AMD EPYC).", "HSE06 single point, 2 runs (cell with vacuum): 7.3 min (24 atoms, 28 k-points) and 8.3 min (28 atoms, 9 k-points) on 16 vCPUs.", "Together these used 11 vCPU-hours.", "These runs were for 5 cuts of its faces together."]}}